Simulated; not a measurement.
{"series": "The ions of ZrCl₄₋ₙ(NCO)ₙ, in the gas", "what_changes": "the number of Cl ligands that NCO replaces, n", "about": "These values are gathered from the members' own records, and the series may have further members that aren't given here. A pair of members is compared in the methods that have both. The methods disagree on it if two put it in opposite orders, each by more than any stated margin, and it's otherwise too close to tell if one is within that margin. Signs are counted likewise. A percentage is null where the mean size is within the margin. Agreement between methods doesn't show that they're right.", "quantities": [{"quantity": "the vertical ionisation energy, in eV", "methods_and_checks": ["Single points in PySCF, in a triple-zeta basis with diffuse functions (quadruple zeta for CCSD(T)), on ωB97X-D3(BJ) structures, with a shared spin–orbit shift and, unless the value is vertical, zero-point energy. A member may never have been made. The check that follows covers only the members that are marked as within it. On 24 measured vertical ionisation energies of transition metals' compounds (d⁰ and d¹⁰ halides and oxides, metallocenes and two carbonyls), ωB97M-V is off by a mean of 0.22 eV (2.3%), which passes the limit of 5% that was set beforehand, as do its trends."], "members": [{"member": "ZrCl4", "note": "It's within the check.", "ωB97M-V": 11.99, "PBE0-D3(BJ)": 11.48, "r²SCAN-D4": 11.17, "B2GP-PLYP-D3(BJ)": 11.8, "CCSD(T)": 12.01}, {"member": "ZrCl3(NCO)", "ωB97M-V": 11.47, "PBE0-D3(BJ)": 11.12, "r²SCAN-D4": 10.8, "B2GP-PLYP-D3(BJ)": 11.57, "CCSD(T)": 11.5}, {"member": "Zr(NCO)4", "ωB97M-V": 11.17, "PBE0-D3(BJ)": 10.57, "r²SCAN-D4": 10.11, "B2GP-PLYP-D3(BJ)": 11.02}], "agreement": {"margin": 0.05, "all methods": {"on_each_member's_sign": {"agree": 3, "disagree": 0}, "on_each_pair's_order": {"agree": 3, "disagree": 0}}, "PBE0-D3(BJ) against ωB97M-V": {"on_each_member's_sign": {"agree": 3, "disagree": 0}, "on_each_pair's_order": {"agree": 3, "disagree": 0}, "mean_difference": -0.487, "mean_absolute_difference_as_percent_of_the_mean_size": 4.2, "mean_absolute_difference_in_changes_between_members_as_percent_of_their_mean_size": 30.5}, "r²SCAN-D4 against ωB97M-V": {"on_each_member's_sign": {"agree": 3, "disagree": 0}, "on_each_pair's_order": {"agree": 3, "disagree": 0}, "mean_difference": -0.85, "mean_absolute_difference_as_percent_of_the_mean_size": 7.4, "mean_absolute_difference_in_changes_between_members_as_percent_of_their_mean_size": 47.6}, "B2GP-PLYP-D3(BJ) against ωB97M-V": {"on_each_member's_sign": {"agree": 3, "disagree": 0}, "on_each_pair's_order": {"agree": 3, "disagree": 0}, "mean_difference": -0.08, "mean_absolute_difference_as_percent_of_the_mean_size": 1.3, "mean_absolute_difference_in_changes_between_members_as_percent_of_their_mean_size": 35.4}, "CCSD(T) against ωB97M-V": {"on_each_member's_sign": {"agree": 2, "disagree": 0}, "on_each_pair's_order": {"agree": 1, "disagree": 0}, "mean_difference": 0.025, "mean_absolute_difference_as_percent_of_the_mean_size": 0.2, "mean_absolute_difference_in_changes_between_members_as_percent_of_their_mean_size": 1.9}}}, {"quantity": "the adiabatic ionisation energy, in eV", "methods_and_checks": ["Single points in PySCF, in a triple-zeta basis with diffuse functions (quadruple zeta for CCSD(T)), on ωB97X-D3(BJ) structures, with a shared spin–orbit shift and, unless the value is vertical, zero-point energy. A member may never have been made. Each ion has the lowest form that any start reached. Other isomers weren't searched for, and may lie lower. The check that follows covers only the members that are marked as within it. On 23 measured adiabatic ionisation energies of transition metals' compounds (small oxides, carbonyls, Cp compounds and three monofluorides), ωB97M-V is off by a mean of 0.22 eV (2.9%), which passes the limit of 5% that was set beforehand, as do its trends."], "members": [{"member": "ZrCl4", "ωB97M-V": 11.3, "PBE0-D3(BJ)": 11.11, "r²SCAN-D4": 11.08, "B2GP-PLYP-D3(BJ)": 11.29, "CCSD(T)": 11.4}, {"member": "ZrCl3(NCO)", "ωB97M-V": 10.95, "PBE0-D3(BJ)": 10.86, "r²SCAN-D4": 10.72, "B2GP-PLYP-D3(BJ)": 11.07, "CCSD(T)": 11.01}, {"member": "Zr(NCO)4", "note": "In r²SCAN-D4 the adiabatic ionisation energy is above the vertical one, by up to 0.15 eV in electronic energy, which a method's own lowest structures and states couldn't give. These are single points on ωB97X-D3(BJ)'s, so at least one of the two values is poor there.", "ωB97M-V": 10.66, "PBE0-D3(BJ)": 10.42, "r²SCAN-D4": 10.23, "B2GP-PLYP-D3(BJ)": 10.65}], "agreement": {"margin": 0.05, "all methods": {"on_each_member's_sign": {"agree": 3, "disagree": 0}, "on_each_pair's_order": {"agree": 3, "disagree": 0}}, "PBE0-D3(BJ) against ωB97M-V": {"on_each_member's_sign": {"agree": 3, "disagree": 0}, "on_each_pair's_order": {"agree": 3, "disagree": 0}, "mean_difference": -0.173, "mean_absolute_difference_as_percent_of_the_mean_size": 1.6, "mean_absolute_difference_in_changes_between_members_as_percent_of_their_mean_size": 23.4}, "r²SCAN-D4 against ωB97M-V": {"on_each_member's_sign": {"agree": 3, "disagree": 0}, "on_each_pair's_order": {"agree": 3, "disagree": 0}, "mean_difference": -0.293, "mean_absolute_difference_as_percent_of_the_mean_size": 2.7, "mean_absolute_difference_in_changes_between_members_as_percent_of_their_mean_size": 32.8}, "B2GP-PLYP-D3(BJ) against ωB97M-V": {"on_each_member's_sign": {"agree": 3, "disagree": 0}, "on_each_pair's_order": {"agree": 3, "disagree": 0}, "mean_difference": 0.0333, "mean_absolute_difference_as_percent_of_the_mean_size": 0.4, "mean_absolute_difference_in_changes_between_members_as_percent_of_their_mean_size": 20.3}, "CCSD(T) against ωB97M-V": {"on_each_member's_sign": {"agree": 2, "disagree": 0}, "on_each_pair's_order": {"agree": 1, "disagree": 0}, "mean_difference": 0.08, "mean_absolute_difference_as_percent_of_the_mean_size": 0.7, "mean_absolute_difference_in_changes_between_members_as_percent_of_their_mean_size": 11.4}}}, {"quantity": "the adiabatic electron affinity, in eV", "methods_and_checks": ["Single points in PySCF, in a triple-zeta basis with diffuse functions (quadruple zeta for CCSD(T)), on ωB97X-D3(BJ) structures, with a shared spin–orbit shift and, unless the value is vertical, zero-point energy. A member may never have been made. Each ion has the lowest form that any start reached. Other isomers weren't searched for, and may lie lower. The check that follows covers only the members that are marked as within it. On 36 measured adiabatic electron affinities of transition metals' compounds (mostly oxides and carbonyls, with only two halides), ωB97M-V is off by a mean of 0.20 eV (9.8%), which passes the limit of 12% that was set beforehand, as do its trends."], "members": [{"member": "ZrCl4", "ωB97M-V": 1.69, "PBE0-D3(BJ)": 1.58, "r²SCAN-D4": 1.51, "B2GP-PLYP-D3(BJ)": 1.53, "CCSD(T)": 1.57}, {"member": "ZrCl3(NCO)", "ωB97M-V": 1.71, "PBE0-D3(BJ)": 1.61, "r²SCAN-D4": 1.54, "B2GP-PLYP-D3(BJ)": 1.56, "CCSD(T)": 1.62}, {"member": "Zr(NCO)4", "ωB97M-V": 1.74, "PBE0-D3(BJ)": 1.68, "r²SCAN-D4": 1.62, "B2GP-PLYP-D3(BJ)": 1.65}], "agreement": {"margin": 0.05, "all methods": {"on_each_member's_sign": {"agree": 3, "disagree": 0}, "on_each_pair's_order": {"agree": 0, "disagree": 0, "too_close_to_tell": 3}}, "PBE0-D3(BJ) against ωB97M-V": {"on_each_member's_sign": {"agree": 3, "disagree": 0}, "on_each_pair's_order": {"agree": 0, "disagree": 0, "too_close_to_tell": 3}, "mean_difference": -0.09, "mean_absolute_difference_as_percent_of_the_mean_size": 5.3, "mean_absolute_difference_in_changes_between_members_as_percent_of_their_mean_size": null}, "r²SCAN-D4 against ωB97M-V": {"on_each_member's_sign": {"agree": 3, "disagree": 0}, "on_each_pair's_order": {"agree": 0, "disagree": 0, "too_close_to_tell": 3}, "mean_difference": -0.157, "mean_absolute_difference_as_percent_of_the_mean_size": 9.1, "mean_absolute_difference_in_changes_between_members_as_percent_of_their_mean_size": null}, "B2GP-PLYP-D3(BJ) against ωB97M-V": {"on_each_member's_sign": {"agree": 3, "disagree": 0}, "on_each_pair's_order": {"agree": 0, "disagree": 0, "too_close_to_tell": 3}, "mean_difference": -0.133, "mean_absolute_difference_as_percent_of_the_mean_size": 7.8, "mean_absolute_difference_in_changes_between_members_as_percent_of_their_mean_size": null}, "CCSD(T) against ωB97M-V": {"on_each_member's_sign": {"agree": 2, "disagree": 0}, "on_each_pair's_order": {"agree": 0, "disagree": 0, "too_close_to_tell": 1}, "mean_difference": -0.105, "mean_absolute_difference_as_percent_of_the_mean_size": 6.2, "mean_absolute_difference_in_changes_between_members_as_percent_of_their_mean_size": null}}}, {"quantity": "the peak of the total cross section for ionisation by electrons, in Å²", "methods_and_checks": ["The binary-encounter-Bethe (BEB) model, on PySCF's Hartree–Fock orbitals with its threshold moved to DFT's ionisation energy, or on G₀W₀'s levels from ωB97X-D3(BJ). Both have core potentials beyond Ne. On 1 measured peak cross section of a transition metal's compound, BEB on Hartree–Fock's levels is off by 0.30 Å² (2.0%), but that is too few to judge."], "members": [{"member": "ZrCl4", "BEB on Hartree–Fock's levels": 15.4, "BEB on G₀W₀'s levels": 17.3}, {"member": "ZrCl3(NCO)", "BEB on Hartree–Fock's levels": 16.0, "BEB on G₀W₀'s levels": 18.3}, {"member": "Zr(NCO)4", "BEB on Hartree–Fock's levels": 18.9, "BEB on G₀W₀'s levels": 21.9}], "agreement": {"BEB on G₀W₀'s levels against BEB on Hartree–Fock's levels": {"on_each_member's_sign": {"agree": 3, "disagree": 0}, "on_each_pair's_order": {"agree": 3, "disagree": 0}, "mean_difference": 2.4, "mean_absolute_difference_as_percent_of_the_mean_size": 14.3, "mean_absolute_difference_in_changes_between_members_as_percent_of_their_mean_size": 31.4}}}, {"quantity": "the mean static electronic polarisability, in Å³", "methods_and_checks": ["ωB97M-V without its VV10 term, in PySCF, with all electrons in x2c-TZVPPall and diffuse functions. The polarisability is the electronic part alone, from the dipole in small static fields. The check that follows covers only the members that are marked as within it. On 16 measured polarisabilities (of hydrides, halides, three metallocenes and OsO4), ωB97M-V is off by a mean of 0.31 Å³ (3.6%), which passes the limit of 6% that was set beforehand, as do its trends."], "members": [{"member": "ZrCl4", "ωB97M-V": 14.3}, {"member": "ZrCl3(NCO)", "ωB97M-V": 15.9}, {"member": "Zr(NCO)4", "ωB97M-V": 20.5}]}]}